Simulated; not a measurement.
{"formula": "La4Y3ScSe8", "space_group": "R-3m", "property": "orbital make-up of the electronic states", "method": {"name": "r²SCAN+rVV10, with Löwdin's projections of the states", "program": "our DFT code", "known_error": "In our tests on 61 crystals, our DFT code and VASP agreed within 0.05 eV on a centre and 1 point on a share nine times in ten, but another choice of orbitals often changes a share by 10 to 60% of itself, and typically moves a centre by 0.1 eV, or by 0.3 for an early metal's d and 0.7 for a metal's p."}, "notes": ["Our DFT code projects the states on free atoms' orbitals, made orthogonal by Löwdin's method, and our own script averages over energy, so counts and shares are approximate.", "A shell's centre is the mean energy of the middle 80% of its filled states, over all its element's atoms, and its marks are the means around their 10% and 90% points. Its count includes its share of the bonds, so a formally empty shell has one too.", "Energies are from the Fermi level, and states are counted down to −12 eV, or −17 for La 5d, Y 4d, Sc 3d and Se 4p. A shell may have gaps between its marks, so its centre is a mean and needn't be a level. Weight in a distant band can pull a mark far out, and the centre too.", "Densities of states are of both spins, and are converged to about 5%, except beside narrow peaks and in dips. Those at the Fermi level are averaged over about 0.1 eV, so beside a steep edge they take in its tail.", "The rest of the states lies in shells that aren't named, such as most elements' outer s, or in no orbital, as between the atoms. Most metals' empty p shells aren't projected on, so their neighbours' counts and shares take in part of that weight.", "The d shells of La, Y and Sc are wide enough to take in part of the neighbours' states, so their weight in the filled states and at the Fermi level can be too high.", "The f shell of La is empty in the free atom, so its count is mixed in from other states, and its weight in the filled states and at the Fermi level depends much on the projection.", "These states are calculated without spin–orbit coupling, which would split Se 4p."], "structure": {"cell": {"a": 8.214, "c": 20.808}, "sites": [["La", "3a", 0, 0, 0], ["La", "9e", 0.5, 0, 0], ["Y", "9d", 0.5, 0, 0.5], ["Sc", "3b", 0, 0, 0.5], ["Se", "6c", 0, 0, 0.2433], ["Se", "18h", 0.1629, 0.8371, 0.575]], "relaxed_in": "r²SCAN+rVV10", "starting_structure": "a calculated one from the Alexandria database"}, "values": {"filled_shells": {"La 5d": {"electrons_per_atom": 2.2, "centre_eV": null, "lower_mark_eV": null, "upper_mark_eV": -0.3}, "La 4f": {"electrons_per_atom": 0.2, "centre_eV": -2.24, "lower_mark_eV": -5.1, "upper_mark_eV": -0.1}, "Y 4d": {"electrons_per_atom": 2.1, "centre_eV": null, "lower_mark_eV": null, "upper_mark_eV": -0.4}, "Sc 3d": {"electrons_per_atom": 1.8, "centre_eV": -3.03, "lower_mark_eV": null, "upper_mark_eV": -0.2}, "Se 4p": {"electrons_per_atom": 4.5, "centre_eV": -4.83, "lower_mark_eV": -6.0, "upper_mark_eV": -4.0}}, "states_at_the_fermi_level_per_eV_per_atom": 0.51, "mean_states_per_eV_per_atom_in_ranges_from_the_fermi_level": {"−1.5 to 0 eV": 0.31, "−0.3 to 0 eV": 0.49, "0 to 0.3 eV": 0.63, "0 to 1.5 eV": 1.13}, "shares_at_the_fermi_level_percent": {"La 5d": 40, "Y 4d": 23, "Sc 3d": 13, "La 4f": 11, "Se 4p": 7, "the rest": 7}, "states_at_the_fermi_level_per_eV_per_atom_of_its_element": {"La 5d": 0.82, "La 4f": 0.22, "Y 4d": 0.61, "Sc 3d": 1.05, "Se 4p": 0.07}}, "ground_state": {"method": "r²SCAN+rVV10", "program": "our DFT code", "energy_above_hull_meV_per_atom": 15, "magnetic_order": "none"}, "notes_on_the_results": {"notes": ["Part of La 5d lies far down, among the s bands, which pull its lower mark down to −9.7 eV, and can pull its centre too, which comes out at −3.30 eV, so neither is given as a value.", "Part of Y 4d lies far down, among the s bands, which pull its lower mark down to −10.6 eV, and can pull its centre too, which comes out at −3.90 eV, so neither is given as a value.", "Part of Sc 3d lies far down, among the s bands, which pull its lower mark down to −7.7 eV, so that isn't given as a value.", "Within 1.5 eV of the Fermi level the density of states, per eV and atom and averaged over about 0.1 eV, is highest (3.64) at the upper end of that range. Within 1.5 eV of the Fermi level it is lowest (0.13) at the lower end of that range."]}, "run_times": {"this_property": ["Our DFT code, r²SCAN+rVV10 single point with density of states (16 atoms, 6×6×6 k-mesh, 10×10×10 k-mesh for the density of states): 44 s on 16 vCPUs (AMD EPYC)."]}}